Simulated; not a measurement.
{"formula": "Y3NiAg", "space_group": "C2/m", "property": "relaxed structure and formation energy", "method": {"name": "r²SCAN", "program": "dft", "known_error": "On alloys and other crystals with few anions or none in our tests, it missed measured formation enthalpies by 0.05 eV per atom and volumes by 1.5% on average. Its competing phases and elements may have used any of our builds. Put on one zero, their energies agreed within 0.13 meV per atom in nine of ten, but about one magnetic run in fifty ended in another state."}, "notes": ["A learned potential took the relaxation's first steps, and DFT finished it. No distortion of lower symmetry was looked for, except any that an order of spins or orbitals brings, so the crystal may be unstable against one.", "The hull is built from a list of measured and predicted phases of these elements, in the same method. Most of those were relaxed by a learned potential and then loosely by DFT, which in a few left the potential's cell as it was.", "In our tests the cohesive energies of 22 transition metals missed by 0.4 eV per atom on average, and a compound carries its elements' errors in proportion.", "The states at the Fermi level are averaged over about 0.1 eV.", "A label such as Y1 counts that element's sites, in the structure's order.", "The formation energy is relative to hcp Y (ferromagnetic in r²SCAN, unlike the real metal; the moments lower that metal by about 40 meV per Y atom), ferromagnetic fcc Ni and fcc Ag.", "Our list of phases has no other structure of this formula, so none was compared."], "caution": "Some of these results are doubtful; see the notes after them.", "structure": {"cell": {"a": 10.175, "b": 6.471, "c": 8.458, "beta": 117.22}, "sites": [["Y", "4i", 0.0327, 0, 0.2271], ["Y", "4i", 0.2891, 0, 0.6835], ["Y", "4i", 0.3199, 0, 0.126], ["Ni", "4g", 0, 0.3072, 0], ["Ag", "4h", 0, 0.286, 0.5]], "relaxed_in": "r²SCAN", "before_relaxation": {"source": "a calculated one from the Alexandria database", "space_group": "C2/m", "cell": {"a": 10.161, "b": 6.489, "c": 8.521, "beta": 116.97}, "sites": [["Y", "4i", 0.0298, 0, 0.226], ["Y", "4i", 0.2907, 0, 0.6818], ["Y", "4i", 0.3189, 0, 0.1282], ["Ni", "4g", 0, 0.3077, 0], ["Ag", "4h", 0, 0.2835, 0.5]]}}, "values": {"formation_energy_eV_per_atom": -0.225, "energy_above_hull_meV_per_atom": 64, "cohesive_energy_eV_per_atom": 4.2, "band_gap_eV": 0.0, "states_at_fermi_level_per_eV_per_atom": 0.87, "unenhanced_sommerfeld_coefficient_mJ_per_K2_per_mol_of_atoms": 2.06, "density_g_per_cm3": 5.81, "volume_Å3_per_atom": 24.76, "magnetic_order": "ferromagnetic", "kind_of_order_is_decided_in_this_method": false, "net_moment_μB_per_formula_unit": 0.63, "dimensions_of_bonding": 3, "is_polar": false, "nearest_neighbours_Å": {"Ni–Ni": 2.5, "Y–Ni": 2.68, "Ag–Ag": 2.77}, "neighbours": {"Y1": "2 Ni at 2.68 Å (96° apart), 2 Ag at 3.09 Å and 9 Y at 3.40 to 3.77 Å", "Y2": "2 Ni at 2.84 Å (52° apart), 4 Ag (2 at 3.21 and 2 at 3.46 Å) and 6 Y at 3.53 to 3.68 Å", "Y3": "4 Ni (2 at 2.80 and 2 at 3.54 Å, the nearest two 53° apart), 2 Ag at 3.16 Å and 4 Y at 3.40 to 3.61 Å", "Ni": "1 Ni at 2.50 Å and 8 Y (6 at 2.68 to 2.84 and 2 at 3.54 Å)", "Ag": "1 Ag at 2.77 Å and 8 Y at 3.09 to 3.46 Å"}, "lowest_mixture_of_other_formulas": [{"formula": "Y4NiAg", "space_group": "F-43m", "share_of_atoms": 0.6, "formation_energy_eV_per_atom": -0.25, "structure_is_from": "Alexandria"}, {"formula": "YAg", "space_group": "Pm-3m", "share_of_atoms": 0.2, "formation_energy_eV_per_atom": -0.323, "structure_is_from": "the Materials Project"}, {"formula": "YNi", "space_group": "Pnma", "share_of_atoms": 0.2, "formation_energy_eV_per_atom": -0.374, "structure_is_from": "the Materials Project"}], "energy_above_that_mixture_meV_per_atom": 64}, "notes_on_the_results": {"notes": ["The magnetic order is undecided, since a rougher run with opposed spins, which are slight within the atomic spheres, ended near or below parallel spins and wasn't followed up. DFT often gives a metal weak moments that the real one lacks, so this one's may not be real."]}, "run_times": {"relaxation_and_ground_state": ["The learned potential PET-OMat, first guess at the structure, which DFT may not use (10 atoms): 7 s on 4 vCPUs (AMD EPYC).", "r²SCAN single point, 2 runs (10 atoms): 17 s (196 k-points, light settings) and 26 s (45 k-points, spin-polarised) on 4 vCPUs (AMD EPYC).", "r²SCAN single point, 11 runs (10 atoms): from 16 s to 45 s (both of those: 196 k-points, spin-polarised, light settings) on 16 vCPUs (AMD EPYC), summing to 3.9 min.", "r²SCAN relaxation, 2 runs (10 atoms, 5 steps): 13 s (144 k-points) and 27 s (168 k-points, spin-polarised) on 16 vCPUs (AMD EPYC).", "r²SCAN single point with band energies (10 atoms, 384 k-points, bands at 268 k-points, spin-polarised): 44 s on 16 vCPUs (AMD EPYC).", "Together these used 88 vCPU-minutes."]}}